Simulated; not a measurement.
{"formula": "CaS2O6", "space_group": "R3", "property": "band gap under pressure", "method": {"name": "r²SCAN+rVV10, from cells of slightly less and more volume with the shape and atoms relaxed, at 0 K", "program": "dft", "known_error": "In our tests of r²SCAN on nine mostly stiff crystals without moments, the gap's dE/d ln V was on average 1.0 eV from the measured one and its dE/dP 7 meV per GPa, though a soft crystal's error per GPa can be many times that."}, "notes": ["Its molecules, chains or layers are only weakly bound to one another, so the modulus, and any slope per GPa, is rough.", "The remaining notes are on the crystal's structure and ground state.", "The gap in r²SCAN+rVV10 is typically 20 to 30% too narrow, by our tests."], "caution": "Some of these results are doubtful; see the notes after them.", "values": {"gap_slope_with_pressure_meV_per_GPa": -29.7, "gap_slope_with_log_volume_eV": 0.34, "least_direct_gap_slope_with_log_volume_eV": 0.03, "hydrostatic_bulk_modulus_GPa": 11.4}, "structure": {"cell": {"a": 5.571, "c": 16.644}, "sites": [["Ca", "3a", 0, 0, 0], ["S", "3a", 0, 0, 0.2693], ["S", "3a", 0, 0, 0.398], ["O", "9b", 0.1252, 0.3829, 0.0853], ["O", "9b", 0.1269, 0.7446, 0.9153]], "relaxed_in": "r²SCAN+rVV10", "starting_structure": "a calculated one from the Alexandria database"}, "ground_state": {"method": "r²SCAN+rVV10", "program": "dft", "energy_above_hull_meV_per_atom": 121, "band_gap_eV": 6.1, "magnetic_order": "none"}, "notes_on_the_results": {"notes": ["With 2% less and more volume (steps of 0.02 in ln V), and the shape and atoms relaxed, the pressure changes by +0.24 and −0.21 GPa, which is a bulk modulus of 11.4 GPa. Each 1% of volume changes a by 0.21% and c by 0.58%.", "The r²SCAN+rVV10 gap changes by −10 meV when squeezed and by +4 meV when stretched, so dE/d ln V is 0.34 eV and dE/dP is −29.7 meV per GPa. The two sides differ, so that slope is rough.", "The least direct gap changes by +1 meV when squeezed and by +2 meV when stretched, so its dE/d ln V is 0.03 eV and its dE/dP is −2.3 meV per GPa. The two sides differ, so that slope is rough.", "A slope of under 1 eV in the volume is within the method's error, so even its sign is unsure."]}, "run_times": {"this_property": ["r²SCAN+rVV10 relaxation in a fixed cell, 7 runs (9 atoms, 320 k-points): from 6 s (4 steps) to 25 s (5 steps) on 16 vCPUs, summing to 75 s.", "r²SCAN+rVV10 single point with band energies, 3 runs (9 atoms, 4×4×4 k-mesh): from 9 s (bands at 26 k-points) to 22 s (bands at 54 k-points) on 4 vCPUs (Intel Xeon), summing to 47 s.", "Together these used 23 vCPU-minutes."]}}